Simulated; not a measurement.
{"film": "amorphous Ga–Zn oxide (Ga:Zn = 1:5)", "defect": "an oxygen vacancy", "method": "Plane-wave PAW DFT in VASP 6.6.1, with the potentials In_d, Ga_d_GW, Zn, O and H, at 450 eV, in a periodic amorphous cell of about 72 metal atoms, made self-consistent at the one k-point (¼, ¼, ¼). Each run begins with a rough one in PBEsol, which in a charged cell gives a BRMIX warning, as it starts from neutral atoms. Every run is a single point at a structure that r²SCAN relaxed in our DFT code, in a cell that a learned potential had quenched. A defect's structure is a minimum from a search about one site. It needn't be the lowest there, nor its charge the stable one. The cell has one defect for about 100 O, and a uniform background cancels any charge. Its O are matched to the perfect film's by the least movement, which also names any vacant site, and a distance from the defect is from the nearest of that site and its H. r²SCAN and LAK are meta-GGAs, and HSE06 is a screened hybrid. A quadrupole coupling, as NMR sees it, is C_Q = eQV_zz/h, where V_zz is the largest principal value in size of the electric field gradient at the nucleus, with the atoms at rest and no spin. η is that tensor's asymmetry, from 0 to 1, and near 1 the sign of C_Q means little. Q is 2.85783 for ²H, −25.58 for ¹⁷O, 772 for ¹¹⁵In, 107 for ⁷¹Ga and 122 for ⁶⁷Zn, in mb (Pyykkö, Mol. Phys. 116, 1328, 2018), the last good to 8%. The cores are frozen, so their polarisation is left out. The atoms described are any H, any hydroxyl's O, the nearest metal to any H on metal and, where electrons are trapped, the nearby metal or pair of metals whose spheres gain most s electrons in r²SCAN. Beside an H, those must also match the metals that hold the electrons in our DFT code. If that leaves no O or no metal, the most changed one is added, which is that within 4 Å whose 1s level the defect moves most, up or down. In, Ga and Zn count as bonded to O within 2.65, 2.35 and 2.5 Å, and to H within 2.45, 2.2 and 2.25, and H to O within 1.3.", "film's_making": "The film is modelled by 7 cubic, periodic and stoichiometric cells of 150 atoms, with no surface and no hydrogen of their own. A learned potential cooled each from a melt, at 30 K/ps from 1,900 to 700 K, at no pressure. Most compositions were cooled more slowly, but those like this one then tend to crystallise. 1 more of this film's cells was dropped for beginning to crystallise. r²SCAN relaxed the cells to zero pressure, though a cube keeps a shear stress of about 1 GPa, and aged them: it put a vacancy (neutral, and +2) or a proton at each O, or a hydride beside each metal atom, relaxed, undid that and relaxed again, and kept any form that was over 0.04 eV lower with no O–O or metal–metal bond. A wider search can still find lower ones. A sputtered or ALD film isn't made so, and its structure may differ.", "known_errors": "Against PySCF's r²SCAN with all electrons in 11 small molecules, the gradients at In, Ga and Zn were on average 10 to 12% too small with the usual potentials, and 2 to 4% with semicore ones, which free the next s and p shells. With either they were about 4% too small at O, and 3% too large at H. In four cells of amorphous InGaZnO₄, semicore potentials raised In's by 10%, Ga's by 9% and Zn's by 4%. No value here is corrected for that. In five defects' cells with the usual potentials, a cutoff of 600 eV or four k-points moved an element's in r²SCAN by under 1% on average. No larger cell was tried, and no second code has repeated a film.", "lab_check": "Against seven measured couplings of Zn, Ga and O in crystalline oxides and hydroxides, r²SCAN's median miss was 20%, which misses our bar of 15%, LAK's 20% and HSE06's 18%. r²SCAN's were 20 to 26% too small at three Ga, 43% at the one Zn, and up to 17% too large at three O. With semicore potentials, which we tried afterwards, its median miss was 18%. We found none at In or H, or in a film.", "series": "Quadrupole couplings: oxygen vacancies in amorphous Ga–Zn oxide (Ga:Zn = 1:5)", "cell": {"name": "cell 5, site 81", "atoms_with_no_defect": "Ga12 Zn60 O78", "side_Å": 12.34, "film's_density_g/cm³": 5.27}, "charge": "+2", "metals_about_the_vacant_site_in_the_perfect_film": "GaZn2", "atoms_within_4_Å_of_the_defect_or_described_below,_by_their_numbers_in_this_cell,_xyz_in_Å": "the vacant site: 0.00 0.00 0.00; Zn 48: -1.05 -0.48 -1.86; Zn 30: 1.28 -1.83 0.48; O 100: -2.37 -1.02 -0.63; O 144: 2.26 1.48 0.17; Ga 3: 0.97 2.27 1.16; O 87: 0.27 1.32 2.53; O 103: 2.04 -0.88 1.89; O 148: -0.32 -2.95 0.37; O 143: -0.37 2.99 0.11; Ga 10: -2.01 -2.31 0.67; O 131: -0.03 -1.93 -2.49; O 138: -0.80 1.17 -2.84; Zn 59: -3.05 0.19 1.29; O 133: -2.24 -1.31 2.16; Zn 29: -1.00 2.81 -1.78; O 140: 2.35 -2.50 -0.89; Zn 66: 3.46 0.21 1.01; O 145: -2.58 1.86 2.07; Zn 34: 1.68 0.38 3.42; Zn 35: 1.88 -2.00 -2.84; Zn 45: -0.16 -3.62 -1.64", "about_this_form": ["The film doesn't go back once this defect is undone, so its changes include a lasting rearrangement."], "nuclei": [{"nucleus": "¹⁷O of atom 100", "is": "the most changed O within 4 Å", "neighbours_(and_how_many_O_each_metal_has)": "Ga at 1.87 Å (4 O), Zn at 1.89 Å (3 O), Zn at 1.99 Å (4 O), Zn at 2.37 Å (4 O)", "from_the_defect_Å": 2.66, "in_the_perfect_film": "Ga at 1.85 Å (4 O), Zn at 1.91 Å (4 O), Zn at 1.98 Å (4 O), Zn at 2.40 Å (4 O)", "moved_from_there_Å": 0.24, "in_the_perfect_film_in_r²SCAN": {"C_Q_MHz": 3.58, "η": 0.68}, "C_Q_MHz": {"r²SCAN": 3.65, "LAK": 3.46, "HSE06": 3.77}, "η": {"r²SCAN": 0.4, "LAK": 0.38, "HSE06": 0.44}}, {"nucleus": "⁶⁷Zn of atom 48", "is": "the most changed metal within 4 Å", "neighbours": "O at 1.88, 1.89 and 1.93 Å; nearest metal Zn at 2.64 Å", "from_the_defect_Å": 2.19, "in_the_perfect_film": "O at 1.92, 1.95, 1.98 and 2.01 Å; nearest metal Zn at 2.86 Å", "moved_from_there_Å": 0.29, "in_the_perfect_film_in_r²SCAN": {"C_Q_MHz": 11.5, "η": 0.29}, "C_Q_MHz": {"r²SCAN": 52.8, "LAK": 53.8, "HSE06": 53.6}, "η": {"r²SCAN": 0.04, "LAK": 0.04, "HSE06": 0.05}}], "other_atoms_within_4_Å": {"columns": "the atom (and its neighbours), its distance from the defect in Å, C_Q in MHz in the perfect film in r²SCAN, the same here in r²SCAN, LAK and HSE06, and η here in r²SCAN", "rows": ["Zn 30 (3 O, was 4 O) 2.29 19.8 53.7 54.6 54.5 0.36", "O 144 (GaZn2, was GaZn3) 2.71 1.78 4.72 4.35 4.95 0.58", "Ga 3 (4 O) 2.72 -13.4 17.8 17.9 18.7 0.63", "O 87 (Ga2Zn) 2.87 4.09 4.79 4.41 5.02 0.61", "O 103 (Zn4) 2.92 3.30 4.53 4.25 4.66 0.66", "O 148 (GaZn3) 2.99 -2.91 3.24 3.09 3.34 0.92", "O 143 (GaZn3) 3.01 -2.37 -1.89 -1.73 -2.04 0.88", "Ga 10 (4 O) 3.13 11.1 -10.1 -10.2 -10.6 0.77", "O 131 (Zn4) 3.15 -1.59 -2.08 -2.00 -2.14 0.56", "O 138 (Zn4) 3.17 1.71 -2.01 -1.89 -2.12 0.54", "Zn 59 (4 O) 3.31 44.0 46.9 47.7 47.5 0.21", "O 133 (GaZn2) 3.37 5.06 5.03 4.64 5.24 0.38", "Zn 29 (4 O) 3.48 -16.5 -13.0 -13.2 -13.7 0.67", "O 140 (Zn4) 3.54 -2.22 2.53 2.51 2.56 0.85", "Zn 66 (4 O) 3.61 31.9 26.4 26.8 26.6 0.50", "O 145 (GaZn3) 3.80 2.79 2.50 2.32 2.60 0.73", "Zn 34 (4 O) 3.83 19.2 23.6 23.8 23.7 0.20", "Zn 35 (4 O) 3.95 26.3 -26.1 -26.4 -27.5 0.87", "Zn 45 (4 O) 3.98 22.3 26.7 27.3 27.2 0.74"]}, "run_times": ["r²SCAN ground state, with core levels and field gradients, in VASP, 2 runs (149 to 150 atoms): 261 to 395 s each on 16 vCPUs (AMD EPYC).", "LAK ground state, with core levels and field gradients, in VASP (149 atoms): 556 s on 16 vCPUs (Intel Xeon).", "HSE06 ground state, with core levels and field gradients, in VASP (149 atoms): 2,370 s on 16 vCPUs (AMD EPYC)."]}